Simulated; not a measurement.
{"material": "V₃Sn on CdZnTe₂(110)", "family": "metallic compounds on III–V and II–VI semiconductors", "design": {"semiconductor": "CdZnTe2", "face": "(110)", "contact": "V3Sn"}, "name": "V₃Sn on CdZnTe₂(110)", "semiconductor": "CdZnTe2", "semiconductor_face": "(110)", "contact": "V3Sn", "contact_structure": "relaxed from COD 1540204", "contact_space_group": "Pm-3n", "spin": "none, so any magnetic order is left out", "terminating_element": null, "segregated_element": null, "method": "Periodic cells of alternating semiconductor and contact, each with two interfaces and its own orientation of the contact, which takes the strain. The learned potential PET-MAD chose each cell's endings and arrangement. Our DFT code then relaxed all but the semiconductor's middle in r²SCAN (PAW, 480 eV). A barrier joins r²SCAN's Fermi level to the bulk's HSE06 band edges through the electrostatic potential in that middle, with spin–orbit coupling in the valence edge. It and the interface energy are means of the cell's two interfaces. The interface energy is against the bulk semiconductor and the strained contact, whose strain energy is the learned potential's, at the chemical potentials given, which are in the middle of any range that is left free, and against the pure element for any added atoms. That with no reservoir has each cell at the potentials that favour it least, of those that the two crystals allow with the difference between the two mixed elements held as given. A relaxation has settled once its forces are under 0.12 eV/Å and the next step promises under 0.03 eV, or once they are under 0.35 eV/Å and two steps have gained under 0.03 eV.", "check_against_measurements": {"summary": "This method failed its comparison with measurements on such contacts. Against 47 published barriers of cleanly laid contacts on III–V crystals, nearly all pure metals and two on an antimony-covered face, it was 0.30 eV off (root mean square), and 0.19 eV too low on average. The difference between two contacts on one crystal was 0.22 eV off, which is worse than the 0.17 eV of predicting none, though the difference between two semiconductors under one metal did beat that. These compounds, the ordered alloys and interface energies are unchecked. So these values are this method's, and aren't known to be a real contact's.", "properties": {}}, "notes": ["with one cell, the barrier is that of the arrangement found, and another search could give a different one", "every interface is clean and at 0 K; the search lets the outer 3 to 4 Å of each crystal mix, which for a reactive metal can take up most or all of the contact, as that may be only 11 Å thick", "the search is short and can miss the lowest arrangement, and the barriers have no image lowering or band bending", "the k-mesh is shifted to leave out the zone's centre, so states at a band's very edge aren't sampled; a negative barrier means that the Fermi level lies in the band, and its size is rough", "VASP supplied the band edges' small steps from the k-mesh to the true extrema, and the spin–orbit shift", "the two mixed elements' chemical potentials differ as the energies of formation of CdTe and ZnTe do, or as nearly as the contact allows", "CdZnTe₂ is an ordered crystal, which stands for the alloy with equal parts", "a parent compound's calculated gap is 0.2 to 0.4 eV too narrow, so this crystal's is probably narrower than the real alloy's", "the comparison with measurements above has no II–VI crystal; in a separate one, electron barriers on ZnS, ZnTe and CdTe were nearly 0.4 eV too low"], "electron_barrier_eV": 0.63, "hole_barrier_eV": 0.85, "hse06_band_gap_eV": 1.48, "interface_energy_J_per_m2": 1.16, "interface_energy_with_no_reservoir_J_per_m2": 1.33, "values_are": "means over the cells", "cells_without_a_result": 0, "barrier_standard_error_eV": 0.14, "barrier_standard_error_is": "from the 0.14 eV by which such a contact's cells usually scatter", "chemical_potentials_against_the_elements_eV": {"Cd": -0.56, "Zn": -0.56, "Te": -0.56, "V": -0.09, "Sn": -0.27}, "cells": [{"contact_face": "(110)", "contact_strains_percent": [5.5, 4.5], "area_angstrom2": 114.0, "formula": "Cd26Sn24Te53V65Zn24", "electron_barrier_eV": 0.63, "hole_barrier_eV": 0.85, "interface_energy_J_per_m2": 1.16, "k_mesh": [4, 2, 1], "largest_force_eV_per_angstrom": 0.111, "relaxation_settled": true, "thickest_mixed_layer_angstrom": 0.0, "contact_atoms": 89, "contact_atoms_over_3.6_angstrom_from_the_semiconductors": 53, "structure_from_the_learned_potential": {"lattice_angstrom": [[8.936, 0.0, 0.0], [0.0, 12.753, 0.0], [-1.22, 1.594, 41.624]], "species": ["V", "V", "V", "V", "V", "V", "V", "V", "V", "V", "V", "V", "Sn", "Sn", "Sn", "Sn", "Sn", "Sn", "V", "V", "V", "V", "V", "V", "Cd", "Te", "Te", "Te", "Cd", "Te", "Cd", "Te", "Te", "Te", "Te", "Zn", "Zn", "Te", "Zn", "Zn", "Cd", "Cd", "Te", "Te", "Cd", "Te", "Te", "Cd", "Zn", "Te", "Zn", "Te", "Zn", "Te", "Zn", "Te", "Te", "Cd", "Te", "Cd", "Te", "Cd", "Te", "Cd", "Zn", "Te", "Zn", "Te", "Zn", "Te", "Zn", "Te", "Te", "Cd", "Te", "Cd", "Te", "Cd", "Te", "Cd", "Zn", "Te", "Zn", "Te", "Zn", "Te", "Zn", "Te", "Te", "Cd", "Te", "Cd", "Te", "Cd", "Te", "Cd", "Zn", "Te", "Zn", "Te", "Zn", "Te", "Zn", "Te", "Te", "Cd", "Te", "Cd", "Te", "Cd", "Te", "Cd", "Zn", "Zn", "Zn", "Te", "Zn", "Te", "Te", "Te", "Te", "Te", "Te", "Cd", "Te", "Cd", "Cd", "V", "V", "V", "V", "V", "Sn", "Sn", "Sn", "Sn", "Sn", "Sn", "V", "V", "V", "V", "V", "V", "V", "V", "V", "V", "V", "V", "V", "V", "V", "V", "V", "V", "Sn", "Sn", "Sn", "Sn", "Sn", "Sn", "V", "V", "V", "V", "V", "V", "V", "V", "V", "V", "V", "V", "V", "V", "V", "V", "V", "V", "Sn", "Sn", "Sn", "Sn", "Sn", "Sn", "V", "V", "V", "V", "V", "V"], "cartesian_positions_angstrom": [[7.615, 0.673, -19.002], [3.15, 7.054, -18.959], [0.175, 11.324, -18.994], [1.653, 9.192, -18.959], [6.142, 2.827, -18.96], [4.628, 4.946, -18.938], [1.675, 4.431, -18.137], [1.611, 1.251, -18.091], [7.69, 8.651, -18.069], [4.681, 0.173, -18.094], [4.544, 9.693, -18.059], [7.589, 5.417, -17.986], [6.807, 11.202, -17.365], [3.846, 2.77, -17.331], [2.442, 11.432, -17.306], [5.43, 7.114, -17.25], [8.397, 2.8, -17.235], [0.87, 7.029, -17.166], [6.283, 1.165, -16.763], [3.286, 5.56, -16.741], [2.945, 8.684, -16.723], [8.873, 0.076, -16.746], [0.363, 9.819, -16.733], [5.956, 4.374, -16.568], [1.828, 1.669, -15.229], [8.049, 5.238, -15.144], [4.737, 9.669, -15.182], [4.596, 0.126, -15.048], [7.52, 8.479, -15.026], [-0.028, 11.363, -14.488], [6.421, 2.729, -14.407], [4.128, 4.699, -14.352], [2.205, 7.915, -12.629], [2.114, 1.565, -12.352], [6.741, 7.769, -12.346], [4.376, 6.399, -12.303], [0.078, 12.646, -12.1], [6.817, 1.475, -12.016], [4.442, 0.298, -12.11], [0.115, 6.694, -11.763], [2.262, 9.426, -10.256], [6.669, 9.577, -10.142], [4.454, 4.982, -10.031], [4.417, 11.285, -10.131], [2.276, 3.224, -10.033], [0.033, 4.908, -9.896], [0.037, 11.182, -9.966], [6.674, 3.299, -9.869], [0.014, -0.013, -7.796], [6.686, 7.878, -7.859], [0.013, 6.458, -7.73], [6.691, 1.421, -7.788], [4.453, -0.048, -7.833], [2.247, 7.893, -7.862], [4.456, 6.408, -7.777], [2.242, 1.455, -7.845], [0.0, 11.288, -5.585], [6.702, 9.564, -5.585], [0.0, 4.912, -5.585], [6.702, 3.188, -5.585], [4.468, 11.288, -5.585], [2.234, 9.564, -5.585], [4.468, 4.912, -5.585], [2.234, 3.188, -5.585], [0.0, 0.0, -3.351], [6.702, 7.841, -3.351], [0.0, 6.376, -3.351], [6.702, 1.464, -3.351], [4.468, 0.0, -3.351], [2.234, 7.841, -3.351], [4.468, 6.376, -3.351], [2.234, 1.464, -3.351], [0.0, 11.288, -1.117], [6.702, 9.564, -1.117], [0.0, 4.912, -1.117], [6.702, 3.188, -1.117], [4.468, 11.288, -1.117], [2.234, 9.564, -1.117], [4.468, 4.912, -1.117], [2.234, 3.188, -1.117], [0.0, 0.0, 1.117], [6.702, 7.841, 1.117], [0.0, 6.376, 1.117], [6.702, 1.464, 1.117], [4.468, 0.0, 1.117], [2.234, 7.841, 1.117], [4.468, 6.376, 1.117], [2.234, 1.464, 1.117], [0.0, 11.288, 3.351], [6.702, 9.564, 3.351], [0.0, 4.912, 3.351], [6.702, 3.188, 3.351], [4.468, 11.288, 3.351], [2.234, 9.564, 3.351], [4.468, 4.912, 3.351], [2.234, 3.188, 3.351], [0.0, 0.0, 5.585], [6.702, 7.841, 5.585], [0.0, 6.376, 5.585], [6.702, 1.464, 5.585], [4.468, 0.0, 5.585], [2.234, 7.841, 5.585], [4.468, 6.376, 5.585], [2.234, 1.464, 5.585], [0.04, 11.24, 7.722], [6.678, 9.669, 7.724], [0.002, 4.858, 7.809], [6.754, 3.029, 8.019], [4.404, 11.298, 7.843], [2.246, 9.435, 7.976], [4.514, 4.755, 7.624], [2.23, 3.134, 7.846], [4.463, 6.332, 9.684], [8.841, 0.005, 9.857], [4.485, 0.083, 9.999], [6.655, 7.811, 9.857], [-0.027, 6.404, 9.954], [2.162, 1.409, 10.093], [2.32, 7.732, 10.302], [6.721, 1.431, 10.478], [4.554, 4.419, 11.482], [0.413, 10.8, 11.62], [8.37, 4.716, 12.014], [1.928, 3.148, 12.297], [5.023, 11.41, 12.336], [7.026, 8.58, 12.462], [3.257, 8.057, 13.17], [6.328, 3.74, 13.452], [6.556, 0.693, 13.565], [0.228, 12.394, 13.769], [0.563, 9.32, 13.836], [3.566, 4.989, 13.865], [4.16, 2.171, 14.241], [8.675, 2.295, 14.265], [1.105, 6.501, 14.283], [5.737, 6.608, 14.324], [2.642, 11.005, 14.382], [7.194, 10.791, 14.514], [7.817, 4.876, 14.952], [4.97, 12.409, 15.068], [4.915, 9.315, 15.145], [7.932, 8.185, 15.128], [1.998, 3.873, 15.143], [1.903, 0.762, 15.18], [4.898, 4.385, 15.892], [6.408, 2.277, 15.926], [1.915, 8.721, 15.978], [7.961, 0.222, 16.031], [3.423, 6.541, 16.029], [0.489, 10.807, 16.133], [6.418, 7.131, 16.929], [0.51, 2.847, 16.885], [3.496, 11.336, 16.936], [0.412, 5.982, 16.898], [3.403, 1.753, 16.894], [6.285, 10.196, 16.961], [2.714, 4.424, 17.688], [5.674, 0.168, 17.654], [8.631, 8.648, 17.709], [7.142, 4.426, 17.589], [1.227, 0.193, 17.732], [4.134, 8.659, 17.672], [4.892, 6.013, 18.417], [7.843, 1.76, 18.373], [1.883, 10.242, 18.398], [4.992, 2.844, 18.38], [7.964, 11.356, 18.419], [1.978, 7.082, 18.384], [1.946, 2.323, 19.33], [4.894, 10.787, 19.311], [7.864, 6.51, 19.308], [3.459, 0.171, 19.366], [6.365, 8.645, 19.343], [0.428, 4.426, 19.3], [3.483, 4.998, 20.26], [6.444, 0.722, 20.234], [0.466, 9.225, 20.272], [6.378, 3.896, 20.208], [0.383, 12.351, 20.265], [3.401, 8.105, 20.262], [8.635, 2.296, 20.957], [2.669, 10.772, 20.977], [5.676, 6.549, 21.025], [4.181, 2.328, 20.957], [7.12, 10.781, 20.976], [1.187, 6.555, 20.948], [1.876, 3.875, 21.693], [4.829, 12.384, 21.666], [7.862, 8.122, 21.806], [1.998, 0.72, 21.704], [4.943, 9.212, 21.766], [7.954, 4.976, 21.771]]}, "structure_relaxed_in_r2scan": {"lattice_angstrom": [[8.936, 0.0, 0.0], [0.0, 12.753, 0.0], [-1.184, 1.573, 41.677]], "species": ["V", "V", "V", "V", "V", "V", "V", "V", "V", "V", "V", "V", "Sn", "Sn", "Sn", "Sn", "Sn", "Sn", "V", "V", "V", "V", "V", "V", "Cd", "Te", "Te", "Te", "Cd", "Te", "Cd", "Te", "Te", "Te", "Te", "Zn", "Zn", "Te", "Zn", "Zn", "Cd", "Cd", "Te", "Te", "Cd", "Te", "Te", "Cd", "Zn", "Te", "Zn", "Te", "Zn", "Te", "Zn", "Te", "Te", "Cd", "Te", "Cd", "Te", "Cd", "Te", "Cd", "Zn", "Te", "Zn", "Te", "Zn", "Te", "Zn", "Te", "Te", "Cd", "Te", "Cd", "Te", "Cd", "Te", "Cd", "Zn", "Te", "Zn", "Te", "Zn", "Te", "Zn", "Te", "Te", "Cd", "Te", "Cd", "Te", "Cd", "Te", "Cd", "Zn", "Te", "Zn", "Te", "Zn", "Te", "Zn", "Te", "Te", "Cd", "Te", "Cd", "Te", "Cd", "Te", "Cd", "Zn", "Zn", "Zn", "Te", "Zn", "Te", "Te", "Te", "Te", "Te", "Te", "Cd", "Te", "Cd", "Cd", "V", "V", "V", "V", "V", "Sn", "Sn", "Sn", "Sn", "Sn", "Sn", "V", "V", "V", "V", "V", "V", "V", "V", "V", "V", "V", "V", "V", "V", "V", "V", "V", "V", "Sn", "Sn", "Sn", "Sn", "Sn", "Sn", "V", "V", "V", "V", "V", "V", "V", "V", "V", "V", "V", "V", "V", "V", "V", "V", "V", "V", "Sn", "Sn", "Sn", "Sn", "Sn", "Sn", "V", "V", "V", "V", "V", "V"], "cartesian_positions_angstrom": [[7.613, 0.681, -19.056], [3.143, 7.127, -19.058], [0.125, 11.344, -19.212], [1.592, 9.198, -19.08], [6.128, 2.897, -18.972], [4.551, 4.926, -19.0], [1.714, 4.345, -18.142], [1.518, 1.301, -18.119], [7.743, 8.602, -18.16], [4.721, 0.114, -18.177], [4.449, 9.768, -18.145], [7.499, 5.486, -18.066], [6.845, 11.138, -17.457], [3.836, 2.696, -17.349], [2.319, 11.476, -17.465], [5.378, 7.154, -17.333], [8.321, 2.772, -17.264], [0.897, 6.986, -17.275], [6.275, 1.011, -16.751], [3.38, 5.424, -16.732], [2.832, 8.8, -16.865], [8.781, 0.086, -16.735], [0.338, 9.796, -16.75], [5.821, 4.405, -16.659], [1.96, 1.26, -15.252], [8.187, 5.01, -15.341], [4.658, 9.646, -15.275], [4.716, -0.016, -14.89], [7.454, 8.537, -15.109], [0.128, 11.37, -14.458], [6.251, 2.733, -14.432], [4.086, 4.715, -14.274], [2.219, 7.948, -12.57], [2.173, 1.579, -12.334], [6.789, 7.742, -12.408], [4.402, 6.447, -12.308], [0.114, 12.697, -12.084], [6.87, 1.534, -12.019], [4.506, 0.331, -12.081], [0.153, 6.711, -11.712], [2.268, 9.461, -10.224], [6.689, 9.552, -10.2], [4.462, 5.006, -10.027], [4.456, 11.274, -10.129], [2.298, 3.228, -10.037], [0.051, 4.91, -9.872], [0.032, 11.189, -9.962], [6.675, 3.325, -9.88], [0.012, 0.001, -7.804], [6.698, 7.891, -7.866], [0.019, 6.471, -7.728], [6.696, 1.439, -7.787], [4.469, -0.047, -7.846], [2.259, 7.897, -7.842], [4.469, 6.416, -7.778], [2.253, 1.454, -7.839], [0.0, 11.288, -5.585], [6.702, 9.564, -5.585], [0.0, 4.912, -5.585], [6.702, 3.188, -5.585], [4.468, 11.288, -5.585], [2.234, 9.564, -5.585], [4.468, 4.912, -5.585], [2.234, 3.188, -5.585], [0.0, 0.0, -3.351], [6.702, 7.841, -3.351], [0.0, 6.376, -3.351], [6.702, 1.464, -3.351], [4.468, 0.0, -3.351], [2.234, 7.841, -3.351], [4.468, 6.376, -3.351], [2.234, 1.464, -3.351], [0.0, 11.288, -1.117], [6.702, 9.564, -1.117], [0.0, 4.912, -1.117], [6.702, 3.188, -1.117], [4.468, 11.288, -1.117], [2.234, 9.564, -1.117], [4.468, 4.912, -1.117], [2.234, 3.188, -1.117], [0.0, 0.0, 1.117], [6.702, 7.841, 1.117], [0.0, 6.376, 1.117], [6.702, 1.464, 1.117], [4.468, 0.0, 1.117], [2.234, 7.841, 1.117], [4.468, 6.376, 1.117], [2.234, 1.464, 1.117], [0.0, 11.288, 3.351], [6.702, 9.564, 3.351], [0.0, 4.912, 3.351], [6.702, 3.188, 3.351], [4.468, 11.288, 3.351], [2.234, 9.564, 3.351], [4.468, 4.912, 3.351], [2.234, 3.188, 3.351], [0.0, 0.0, 5.585], [6.702, 7.841, 5.585], [0.0, 6.376, 5.585], [6.702, 1.464, 5.585], [4.468, 0.0, 5.585], [2.234, 7.841, 5.585], [4.468, 6.376, 5.585], [2.234, 1.464, 5.585], [0.024, 11.208, 7.695], [6.65, 9.652, 7.75], [-0.002, 4.846, 7.807], [6.736, 3.03, 8.016], [4.382, 11.27, 7.814], [2.233, 9.418, 7.978], [4.508, 4.769, 7.621], [2.236, 3.138, 7.864], [4.457, 6.319, 9.736], [8.818, -0.027, 9.831], [4.444, -0.005, 10.017], [6.655, 7.803, 9.88], [-0.019, 6.388, 9.977], [2.155, 1.381, 10.077], [2.312, 7.73, 10.29], [6.687, 1.351, 10.43], [4.575, 4.327, 11.403], [0.591, 10.88, 11.615], [8.411, 4.736, 12.048], [1.965, 3.034, 12.37], [5.092, 11.266, 12.376], [7.034, 8.609, 12.485], [3.252, 8.036, 13.233], [6.282, 3.873, 13.501], [6.627, 0.55, 13.482], [0.196, 12.483, 13.695], [0.606, 9.261, 13.756], [3.758, 4.871, 13.85], [4.308, 2.134, 14.327], [8.562, 2.348, 14.296], [1.1, 6.38, 14.265], [5.739, 6.667, 14.378], [2.551, 11.114, 14.444], [7.325, 10.801, 14.57], [7.766, 4.912, 15.054], [5.026, 12.32, 15.043], [4.893, 9.504, 15.046], [8.05, 8.198, 15.119], [2.08, 3.764, 15.167], [1.848, 0.914, 15.14], [4.894, 4.413, 15.963], [6.46, 2.322, 16.118], [1.842, 8.732, 15.888], [7.972, 0.286, 16.072], [3.388, 6.502, 15.995], [0.5, 10.84, 16.265], [6.46, 7.088, 16.97], [0.487, 2.838, 16.88], [3.522, 11.303, 16.951], [0.398, 6.062, 16.908], [3.398, 1.867, 16.904], [6.29, 10.247, 16.941], [2.684, 4.468, 17.699], [5.653, 0.202, 17.659], [8.628, 8.687, 17.735], [7.171, 4.453, 17.683], [1.28, 0.233, 17.724], [4.124, 8.633, 17.582], [4.89, 6.059, 18.406], [7.879, 1.781, 18.364], [1.91, 10.286, 18.385], [4.977, 2.856, 18.396], [7.964, 11.391, 18.396], [1.952, 7.073, 18.411], [1.967, 2.357, 19.298], [4.853, 10.791, 19.188], [7.869, 6.566, 19.278], [3.47, 0.212, 19.432], [6.334, 8.637, 19.36], [0.479, 4.462, 19.377], [3.408, 5.067, 20.263], [6.408, 0.775, 20.253], [0.451, 9.25, 20.3], [6.409, 3.902, 20.276], [0.417, 12.376, 20.256], [3.402, 8.103, 20.244], [8.674, 2.317, 20.955], [2.7, 10.774, 20.947], [5.672, 6.531, 21.015], [4.165, 2.425, 20.974], [7.064, 10.807, 20.916], [1.126, 6.613, 20.988], [1.855, 3.98, 21.734], [4.809, 12.482, 21.666], [7.798, 8.197, 21.797], [2.036, 0.71, 21.683], [4.946, 9.164, 21.758], [7.929, 4.938, 21.816]]}}], "notes_on_the_results": {"notes": ["the search could add or remove atoms at the chemical potentials given, as if from a reservoir, and the interface energy includes what that gained; had the two crystals been their only source, with pure elements left over or the alloy's proportions shifted, the same cells would give 1.33 J/m², or less if those elements reacted in turn"]}, "run_times": ["structure search with the learned potential PET-MAD (192 atoms): 1,420 s on 16 vCPUs (AMD EPYC).", "r²SCAN relaxation in our DFT code (192 atoms): 685 s on 60 vCPUs (AMD EPYC).", "r²SCAN single point in our DFT code (192 atoms): 1,456 s on 60 vCPUs (Intel Xeon)."]}